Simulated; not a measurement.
{"title": "On HfF₄(-111), one Hf atom takes 4 CH₃ in exchange for the surface's halide", "sort": "ligand exchange", "process": "A model of a step in thermal atomic layer etching. Materials and reagents are varied systematically, so this pair needn't be a known or workable etch.", "surface": "HfF₄(-111). The reacting atom is one of the top Hf atoms, chosen for its low coordination. It starts with 6 F as neighbours, of which 2 F are terminal.", "notation": "Each energy is that of its equation's right side less the left, so it's negative where energy is released. What isn't in square brackets is a gas.", "series": [{"series": "On fluorides and fluorinated surfaces, a metal atom takes 4 CH₃ in exchange for the surface's halide", "what_changes": "the surface", "here": "HfF₄(-111)"}, {"series": "On surfaces of HfF₄, a metal atom takes 4 CH₃ in exchange for the surface's halide", "what_changes": "the face or the site", "here": "HfF₄(-111)"}, {"series": "On HfF₄(-111), one Hf atom takes 4 of an anionic ligand in exchange for the surface's halide", "what_changes": "the ligand", "here": "CH₃"}, {"series": "On HfF₄(-111), one Hf atom takes one CH₃ after another", "what_changes": "their number", "here": 4}, {"series": "On fluorides and fluorinated surfaces, a metal atom takes as many CH₃ as its valence", "what_changes": "the surface", "here": "HfF₄(-111)"}], "method": {"slab": "The slab was cut from the crystal, at r²SCAN+rVV10's lattice, as a stoichiometric and nonpolar one whose ending the learned potential PET-MAD chose. Both its sides were relaxed in r²SCAN+rVV10 before its lowest atoms were held. For this record DFT relaxed all but the 69 held atoms of the slab's 195 (Hf₃₉F₁₅₆), in a periodic cell of 12.51 by 15.25 Å at 111° (1.78 nm²) that is 35 Å high.", "dft": "Plane-wave PAW DFT in our DFT code, with a cutoff of 570 eV (around which the plane waves fade out), the Γ point alone, Gaussian smearing of 0.02 eV and a dipole correction. Each gas is one molecule in a box, at the same cutoff. Structures were converged on r²SCAN+rVV10's own forces, to 0.03 eV/Å unless a doubt says otherwise, by our optimiser, in which a learned potential only chooses the next point. Each energy is then a single point with a search for lower electronic states, magnetic ones included. The values in HSE06-D3(BJ), rev-vdW-DF2, RPBE and ωB97M-V are such single points on r²SCAN+rVV10's structures, and not those methods' own minima or saddles. RPBE has no dispersion term, so can put a state that dispersion binds, as it does a large adsorbed molecule, far too high.", "search": "Each changed surface was searched with the potential PET-MAD-S 1.6, learned from r²SCAN without spin, with D3(BJ) added, in 432 to 480 relaxations from random starts, short hot dynamics, ligands placed anew and hops of anions. Only forms in which every ligand is whole and bonded to the reacting atom, and no other metal atom has moved by over 1.6 Å, were counted. Those counts include a deeper search, from new starts and with more moves of anions, for the surface with 3 CH₃ on its Hf atom and 3 F fewer, the surface with 4 CH₃ on its Hf atom and 4 F fewer and the surface without its Hf atom and 4 F. For the surface with 4 CH₃ on its Hf atom and 4 F fewer, DFT also relaxed a form that was found from another start, or on the matching slab of Zr. The vacancy was also searched without the limit on moves, which gained 0.1 eV at most. More starts were then made from these states' forms and their relatives' (with other ligands, or more or fewer, on this slab or a like one), and most were first relaxed and ranked with a second learned potential. Such a start led DFT to the given form of [the surface with 3 CH₃ on its Hf atom and 3 F fewer]. This record's counts and times leave out that ranking, and the starts that weren't kept. Molecules' shapes and spins were searched with the learned potential OrbMol-v2. DFT relaxed the lowest one or few of each, and its own lowest is given. A lower form may exist.", "crystal": "The bulk crystal is HfF₄ in the space group C2/c, relaxed in r²SCAN+rVV10, with a 3×3×4 mesh of k-points."}, "known_errors": ["This sort missed our check against the temperatures at which chlorosilanes and TiCl₄ begin to etch fluoride powders, which tests only an order. Over 17 cases, the energy of an atom's whole removal from one flat face in r²SCAN+rVV10 put 28 of 38 like pairs (74%) in the measured order, where the mark was 75% and chance gives 50%. Those cases rest on seven slabs, and no other ligand or sort of surface was tested.", "A search with twice the effort and another seed led DFT to a form of one of the changed surfaces over 0.1 eV lower in 11 of 46 repeated cases (by up to 1.33 eV). Those repeats were made without any deeper search. On halides, slabs with 1.5 to 2.1 times the atoms changed 12 cases' energies by 0.076 eV on average (2.1% of their mean size), and by at most 0.22. VASP, on the same structures and where it found the same total moments, changed 26 cases' energies by 0.035 eV on average (1.3% of their mean size), and by at most 0.18. A finer k-mesh changed 24 cases' energies by 0.007 eV on average (0.2% of their mean size), and by at most 0.08.", "With two or more ligands on the atom, one search alone can miss a far lower form. ", "Molecules and crystals passed our check of the changes between like cases, against measured or tabulated enthalpies, which include the vibrations that these energies lack. r²SCAN+rVV10's mean errors, with their shares of the enthalpies' mean size, were 0.17 eV (5%) for 19 sublimations of halides, 0.10 eV (9%) for 13 gaseous dimers and adducts, 0.31 eV (33%) for 9 gas reactions that each exchange two to four F for Cl (half of it from InF₃ alone) and 0.33 eV (35%) for 4 reactions that form gaseous acetylacetonates. In the first two groups its values mostly lie above the enthalpies. On r²SCAN+rVV10's structures the four shares were 4, 8, 50 and 52% in HSE06-D3(BJ); 11, 10, 39 and 46% in rev-vdW-DF2; 43, 42, 41 and 53% in RPBE; 4, 5, 35 and 24% in ωB97M-V.", "Energies are electronic ones, extrapolated to no smearing, with no zero-point, thermal or entropy terms and no spin–orbit coupling. They hold for this slab and coverage, and the slab's size wasn't varied for this case.", "These are differences between minima. No barrier was calculated, nor any decomposition of the ligands, and each gas is the one written molecule, though some would condense or form larger ones."], "values": [{"quantity": "energy to take up the last ligand from its acid", "definition": "[the surface with 3 CH₃ on its Hf atom and 3 F fewer] + CH₄ → [the surface with 4 CH₃ on its Hf atom and 4 F fewer] + HF", "eV": {"r²SCAN+rVV10": 3.27, "HSE06-D3(BJ)": 3.15, "rev-vdW-DF2": 3.12, "RPBE": 3.16, "ωB97M-V": 3.21}, "agreement": "The 4 methods with dispersion agree on the sign, and span 0.15 eV, or 5% of r²SCAN+rVV10's value. RPBE, without dispersion, has the same sign as r²SCAN+rVV10."}, {"quantity": "energy for the atom to leave with its ligands", "definition": "[the surface with 4 CH₃ on its Hf atom and 4 F fewer] → [the surface without its Hf atom and 4 F] + Hf(CH₃)₄", "eV": {"r²SCAN+rVV10": 1.66, "HSE06-D3(BJ)": 1.57, "rev-vdW-DF2": 1.18, "ωB97M-V": 1.64}}, {"quantity": "energy for the atom to leave as its plain halide", "definition": "[the starting surface] → [the surface without its Hf atom and 4 F] + HfF₄", "eV": {"r²SCAN+rVV10": 2.96, "HSE06-D3(BJ)": 2.79, "rev-vdW-DF2": 2.35, "RPBE": 1.16, "ωB97M-V": 2.95}, "agreement": "The 4 methods with dispersion agree on the sign, and span 0.61 eV, or 21% of r²SCAN+rVV10's value. RPBE, without dispersion, has the same sign as r²SCAN+rVV10."}, {"quantity": "energy of the whole removal from this site", "definition": "[the starting surface] + 4 CH₄ → [the surface without its Hf atom and 4 F] + Hf(CH₃)₄ + 4 HF", "eV": {"r²SCAN+rVV10": 12.82, "HSE06-D3(BJ)": 12.14, "rev-vdW-DF2": 11.97, "RPBE": 10.72, "ωB97M-V": 12.53}, "agreement": "The 4 methods with dispersion agree on the sign, and span 0.85 eV, or 7% of r²SCAN+rVV10's value. RPBE, without dispersion, has the same sign as r²SCAN+rVV10."}, {"quantity": "energy of the whole removal from the bulk crystal", "definition": "[one Hf atom's share of the bulk crystal] + 4 CH₄ → Hf(CH₃)₄ + 4 HF", "eV": {"r²SCAN+rVV10": 12.58, "HSE06-D3(BJ)": 11.73, "rev-vdW-DF2": 11.59, "RPBE": 10.04, "ωB97M-V": 12.35}, "agreement": "The 4 methods with dispersion agree on the sign, and span 0.99 eV, or 8% of r²SCAN+rVV10's value. RPBE, without dispersion, has the same sign as r²SCAN+rVV10."}, {"quantity": "energy to take up the last ligand from another reagent", "definition": "[the surface with 3 CH₃ on its Hf atom and 3 F fewer] + Al(CH₃)₃ → [the surface with 4 CH₃ on its Hf atom and 4 F fewer] + AlF(CH₃)₂", "eV": {"r²SCAN+rVV10": 1.1, "HSE06-D3(BJ)": 1.11, "rev-vdW-DF2": 1.01, "RPBE": 1.1, "ωB97M-V": 1.1}, "agreement": "The 4 methods with dispersion agree on the sign, and span 0.10 eV, or 9% of r²SCAN+rVV10's value. RPBE, without dispersion, has the same sign as r²SCAN+rVV10."}, {"quantity": "energy of the whole removal from this site by that reagent", "definition": "[the starting surface] + 4 Al(CH₃)₃ → [the surface without its Hf atom and 4 F] + Hf(CH₃)₄ + 4 AlF(CH₃)₂", "eV": {"r²SCAN+rVV10": 4.13, "HSE06-D3(BJ)": 3.98, "rev-vdW-DF2": 3.56, "RPBE": 2.48, "ωB97M-V": 4.07}, "agreement": "The 4 methods with dispersion agree on the sign, and span 0.57 eV, or 14% of r²SCAN+rVV10's value. RPBE, without dispersion, has the same sign as r²SCAN+rVV10."}], "notes": ["In the search for the surface with 3 CH₃ on its Hf atom and 3 F fewer, the learned potential met a form 3.00 eV below the given one, in which a ligand broke up or bonded to another atom than a metal's, and which DFT didn't calculate. That potential is unreliable where electrons pass to such a metal: it put a hydride on ZrF₄ 2.2 eV lower with its H moved to an F, which in r²SCAN+rVV10 is 2.7 eV higher.", "With 3 CH₃, a form with a ligand on a neighbouring atom may lie lower.", "In the search for the surface with 4 CH₃ on its Hf atom and 4 F fewer, the learned potential met a form 3.84 eV below the given one, in which a ligand broke up or bonded to another atom than a metal's, and which DFT didn't calculate. That potential is unreliable where electrons pass to such a metal: it put a hydride on ZrF₄ 2.2 eV lower with its H moved to an F, which in r²SCAN+rVV10 is 2.7 eV higher.", "With 4 CH₃, a form with a ligand on a neighbouring atom may lie lower.", "With 4 CH₃, a ligand is mainly bonded to a neighbouring Hf atom."], "states": {"about": "All of these are r²SCAN+rVV10's, unless a key names another method. An atom's number is its place in the cell, and a bonded neighbour is any atom within about 1.3 times the sum of the covalent radii. A slab's gap and edges are those of the whole thin slab at its k-points, surface states and underside included, so they aren't the material's own. Where a molecule has no bound empty level, its LUMO is a state of its box. The dipole is the whole cell's, and is positive where its positive end is on top. Numbers differ from state to state. Positions are those of the reacting atom, its ligands and their bonded neighbours, or of the atoms around a vacancy, with the vacuum along +z.", "each": [{"state": "the starting surface", "formula": "Hf₃₉F₁₅₆", "bonded_neighbours_Å": {"Hf13": "F174 1.88, F175 1.88, F153 2.07, F76 2.08, F77 2.09, F82 2.13"}, "bonds_that_tie_it_to_the_surface_Å": {"Hf13": [2.07, 2.08, 2.09, 2.13]}, "bader_charges_e": {"Hf13": 2.89}, "gap_eV": {"r²SCAN+rVV10": 6.02, "HSE06-D3(BJ)": 7.61}, "band_edges_from_the_vacuum_eV": {"r²SCAN+rVV10": {"highest_filled": -10.51, "lowest_empty": -4.49}, "HSE06-D3(BJ)": {"highest_filled": -11.7, "lowest_empty": -4.09}}, "dipole_e_Å": -0.11, "positions_Å": "Hf13 6.33 10.29 19.48; F76 5.63 12.05 18.63; F77 7.32 10.35 17.64; F82 4.81 9.64 18.13; F153 6.89 8.31 19.21; F174 7.81 11.00 20.38; F175 5.08 10.06 20.86"}, {"state": "the surface with 3 CH₃ on its Hf atom and 3 F fewer", "formula": "Hf₃₉C₃H₉F₁₅₃", "other_starts_relaxed_by_dft_lie_higher_by_eV": [0.1, 0.11, 0.21, 0.32], "bonded_neighbours_Å": {"Hf13": "F76 2.07, F77 2.19, F82 2.30, C193 2.17, C197 2.17, C201 2.33"}, "bonds_that_tie_it_to_the_surface_Å": {"Hf13": [2.07, 2.19, 2.3]}, "ligands'_bonds_to_metal_atoms_Å": ["CH₃: C193–Hf13 2.17", "CH₃: C197–Hf13 2.17", "CH₃: C201–Hf13 2.33, C201–Hf36 2.44"], "rise_from_its_starting_place_Å": 0.17, "bader_charges_e": {"Hf13": 2.55, "C193": -0.59, "C197": -0.57, "C201": -0.65, "sum over the ligands": -1.56}, "gap_eV": {"r²SCAN+rVV10": 3.12, "HSE06-D3(BJ)": 4.19}, "dipole_e_Å": 0.33}, {"state": "the surface with 4 CH₃ on its Hf atom and 4 F fewer", "formula": "Hf₃₉C₄H₁₂F₁₅₂", "other_starts_relaxed_by_dft_lie_higher_by_eV": [0.14, 0.15, 0.35, 0.51], "bonded_neighbours_Å": {"Hf13": "C192 2.18, C196 2.19, C204 2.21, F151 2.28, F81 2.28, F76 2.36"}, "bonds_that_tie_it_to_the_surface_Å": {"Hf13": [2.28, 2.28, 2.36]}, "ligands'_bonds_to_metal_atoms_Å": ["CH₃: C192–Hf13 2.18", "CH₃: C196–Hf13 2.19", "CH₃: C200–Hf9 2.19, C200–Hf13 2.92", "CH₃: C204–Hf13 2.21"], "rise_from_its_starting_place_Å": 0.38, "bader_charges_e": {"Hf13": 2.41, "C192": -0.5, "C196": -0.48, "C200": -0.51, "C204": -0.51, "sum over the ligands": -2.07}, "gap_eV": {"r²SCAN+rVV10": 2.14, "HSE06-D3(BJ)": 3.17}, "band_edges_from_the_vacuum_eV": {"r²SCAN+rVV10": {"highest_filled": -6.59, "lowest_empty": -4.45}, "HSE06-D3(BJ)": {"highest_filled": -7.22, "lowest_empty": -4.05}}, "dipole_e_Å": -0.06, "positions_Å": "Hf9 4.84 13.20 16.93; Hf13 6.37 10.04 19.86; F76 7.21 10.68 17.74; F81 4.90 9.64 18.16; F151 7.16 8.32 18.59; C192 8.39 9.91 20.68; H193 8.30 9.78 21.76; H194 8.94 10.85 20.52; H195 9.02 9.11 20.28; C196 5.33 8.33 20.75; H197 5.96 7.90 21.54; H198 4.41 8.68 21.23; H199 5.06 7.51 20.07; C200 5.40 12.64 18.97; H201 6.48 12.55 19.09; H202 4.84 11.74 19.24; H203 5.07 13.38 19.71; C204 5.75 11.20 21.63; H205 4.68 11.45 21.66; H206 6.30 12.14 21.74; H207 5.95 10.60 22.53"}, {"state": "CH₄", "formula": "CH₄", "bonded_neighbours_Å": {"H1": "C2 1.09"}, "bader_charges_e": {"H1": -0.01, "C2": 0.02}}, {"state": "HF", "formula": "HF", "bonded_neighbours_Å": {"H1": "F2 0.92"}, "bader_charges_e": {"H1": 0.72, "F2": -0.72}}, {"state": "the surface without its Hf atom and 4 F", "formula": "Hf₃₈F₁₅₂", "other_starts_relaxed_by_dft_lie_higher_by_eV": [0.0, 0.03, 0.03, 0.12], "bonded_neighbours_Å": {"F170": "Hf32 2.03, Hf9 2.42", "F75": "Hf35 2.17, Hf11 2.18", "Hf9": "8 F at 1.87 to 2.57", "Hf35": "F174 1.87, F149 2.04, F161 2.04, F155 2.13, F139 2.15, F75 2.17, F152 2.21", "Hf32": "F170 2.03, F152 2.04, F79 2.04, F80 2.07, F73 2.10, F154 2.11, F142 2.14", "F149": "Hf35 2.04, Hf20 2.21", "Hf20": "8 F at 1.90 to 2.27"}, "gap_eV": {"r²SCAN+rVV10": 6.05, "HSE06-D3(BJ)": 7.62}, "dipole_e_Å": 0.03, "positions_Å": "Hf9 4.80 12.93 17.19; Hf20 10.87 8.55 17.15; Hf32 4.08 8.89 16.50; Hf35 7.25 6.85 17.81; F75 7.18 8.93 17.17; F149 9.14 7.55 18.10; F170 4.79 10.53 17.47"}, {"state": "Hf(CH₃)₄", "formula": "HfC₄H₁₂", "bonded_neighbours_Å": {"Hf1": "C10 2.19, C6 2.19, C14 2.19, C2 2.19"}, "bader_charges_e": {"Hf1": 2.28, "C2": -0.54, "C6": -0.54, "C10": -0.54, "C14": -0.54}, "homo_lumo_gap_eV": {"r²SCAN+rVV10": 5.08, "HSE06-D3(BJ)": 6.06}, "positions_Å": "Hf1 8.28 8.61 8.86; C2 7.05 6.81 9.03; H3 7.47 6.09 9.75; H4 6.03 7.04 9.38; H5 6.95 6.29 8.08; C6 7.37 9.99 7.41; H7 7.28 9.53 6.42; H8 6.37 10.30 7.72; H9 7.97 10.90 7.30; C10 8.41 9.60 10.82; H11 7.42 9.87 11.20; H12 8.87 8.95 11.57; H13 9.00 10.52 10.77; C14 10.29 8.07 8.19; H15 10.29 7.67 7.17; H16 10.97 8.93 8.20; H17 10.75 7.30 8.83"}, {"state": "HfF₄", "formula": "HfF₄", "bonded_neighbours_Å": {"Hf1": "F5 1.89, F2 1.89, F4 1.89, F3 1.89"}, "bader_charges_e": {"Hf1": 2.78, "F5": -0.69}}, {"state": "Al(CH₃)₃", "formula": "AlC₃H₉", "bonded_neighbours_Å": {"Al1": "C2 1.95, C10 1.95, C6 1.95"}, "bader_charges_e": {"Al1": 2.35, "C10": -0.75}}, {"state": "AlF(CH₃)₂", "formula": "AlC₂H₆F", "bonded_neighbours_Å": {"Al1": "F2 1.66, C3 1.94, C7 1.94"}, "bader_charges_e": {"Al1": 2.41, "F2": -0.89, "C7": -0.77}}]}, "run_times": ["r²SCAN+rVV10 relaxation in our DFT code, with the learned potential PET-MAD choosing the steps, 22 runs (190 to 207 atoms): 114 to 4,818 s each on 16 vCPUs (AMD EPYC, AMD EPYC 9755, Intel Xeon).", "r²SCAN+rVV10 single point in our DFT code, with a search for lower electronic states, 22 runs (190 to 207 atoms): 252 to 1,776 s each on 16 vCPUs (AMD EPYC, AMD EPYC 9755, Intel Xeon).", "search for low forms with the learned potential PET-MAD and D3(BJ), 12 runs (190 to 207 atoms): 3,704 to 8,924 s each on 16 vCPUs (AMD EPYC, Intel Xeon).", "rev-vdW-DF2 single point in our DFT code, with a search for lower electronic states, 5 runs (190 to 207 atoms): 109 to 423 s each on 16 vCPUs (AMD EPYC, AMD EPYC 9755, Intel Xeon).", "RPBE single point in our DFT code, with a search for lower electronic states, 5 runs (190 to 207 atoms): 140 to 335 s each on 16 vCPUs (AMD EPYC 9755, Intel Xeon).", "HSE06-D3(BJ) single point in our DFT code, with a search for lower electronic states (195 atoms): 31 s on one H200.", "ωB97M-V single point in our DFT code, with a search for lower electronic states (195 atoms): 111 s on one H200.", "HSE06-D3(BJ) single point in our DFT code, with a search for lower electronic states, 4 runs (190 to 207 atoms): 33 to 41 s each on one H100.", "ωB97M-V single point in our DFT code, with a search for lower electronic states, 4 runs (190 to 207 atoms): 108 to 142 s each on one H100.", "search for a molecule's low forms with the learned potential OrbMol-v2, 6 runs (2 to 17 atoms): 12 to 46 s each on 8 vCPUs (AMD EPYC, Intel Xeon).", "r²SCAN+rVV10 relaxation of a molecule in our DFT code, with the learned potential OrbMol-v2 choosing the steps, 6 runs (2 to 17 atoms): 12 to 28 s each on 16 vCPUs (AMD EPYC).", "r²SCAN+rVV10 single point of a molecule in our DFT code, with a search for lower electronic states, 6 runs (2 to 17 atoms): 32 to 92 s each on 8 vCPUs (AMD EPYC).", "rev-vdW-DF2 single point of a molecule in our DFT code, with a search for lower electronic states, 6 runs (2 to 17 atoms): 18 to 53 s each on 8 vCPUs (AMD EPYC).", "RPBE single point of a molecule in our DFT code, with a search for lower electronic states, 6 runs (2 to 17 atoms): 9 to 34 s each on 8 vCPUs (AMD EPYC).", "HSE06-D3(BJ) single point of a molecule in our DFT code, with a search for lower electronic states, 4 runs (2 to 13 atoms): 19 to 41 s each on 8 vCPUs (AMD EPYC).", "ωB97M-V single point of a molecule in our DFT code, with a search for lower electronic states, 2 runs (2 to 5 atoms): 66 to 72 s each on 8 vCPUs (AMD EPYC).", "HSE06-D3(BJ) single point of a molecule in our DFT code, with a search for lower electronic states (17 atoms): 12 s on one H100.", "ωB97M-V single point of a molecule in our DFT code, with a search for lower electronic states, 3 runs (10 to 17 atoms): 19 to 21 s each on one H200.", "HSE06-D3(BJ) single point of a molecule in our DFT code, with a search for lower electronic states (5 atoms): 11 s on one H200.", "ωB97M-V single point of a molecule in our DFT code, with a search for lower electronic states (5 atoms): 17 s on one H100.", "a run of our DFT code that needed more memory, 2 runs (10 to 13 atoms): 31 to 49 s each on 8 vCPUs (AMD EPYC).", "r²SCAN+rVV10 single point of the bulk crystal in our DFT code, with a search for lower electronic states (30 atoms): 32 s on 16 vCPUs (AMD EPYC).", "rev-vdW-DF2 single point of the bulk crystal in our DFT code, with a search for lower electronic states (30 atoms): 13 s on 16 vCPUs (AMD EPYC).", "RPBE single point of the bulk crystal in our DFT code, with a search for lower electronic states (30 atoms): 12 s on 16 vCPUs (AMD EPYC).", "HSE06-D3(BJ) single point of the bulk crystal in our DFT code, with a search for lower electronic states (30 atoms): 26 s on one H200.", "ωB97M-V single point of the bulk crystal in our DFT code, with a search for lower electronic states (30 atoms): 43 s on one H200."]}